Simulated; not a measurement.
{"film": "amorphous TiO₂", "guest": "Ni", "charge": "+2", "method": "Plane-wave PAW DFT in our DFT code, at Γ, in fixed periodic cells with one added atom of the guest. Many starts were proposed by a learned potential, and r²SCAN found every structure here, with a cutoff of 330 eV, coarse grids and a held total spin. Energies are single points at those structures, with a free spin and the program's search for lower electronic states, in r²SCAN, r²SCAN+rVV10 and PBEsol at 570 eV, and in HSE06 and DD-PBE0 at 510 eV. (The cutoffs are smooth, and the program's warnings quote their upper ends, 10% higher.) Another method may prefer another site, spin or path than r²SCAN's. DD-PBE0 is PBE0 with 1/ε∞ of exact exchange, here 0.18. A full shell with a wide gap was tested for a magnetic state only in r²SCAN. There is no spin–orbit coupling, and no thermal or zero-point term. A cell's highest filled and lowest empty Kohn–Sham levels are given where they lie at the guest, shifted for its images, which can put them outside the gap.", "cells": "The film is modelled by 6 periodic cells, with no surface, which were chosen from 8 for a low energy and a wide gap. First the learned potential PET-MAD-S 1.6 quenched them from the melt at a median rate of about 50 K/ps, with springs to keep hot anions from pairing. r²SCAN, in an earlier build of our DFT code, then aged each by keeping whichever of over 100 local disturbances lowered it, and r²SCAN+rVV10 relaxed it to zero stress. This record uses 3 of them.", "check_against_measurements": "This film and charge haven't been checked. In the method's main check, which it missed, singly charged ions' barriers in SiO₂ and As₂Se₃ were about a quarter too low. Six looser comparisons were from 56% too low to 31% too high, and four disputed or doubtful measurements were missed by factors of 2 to 9.", "known_errors": "Cells' barriers scatter by a median 21% of their mean. A missed chain leaves a barrier too high, and a missed site too low. Searched twice as hard from another seed, 11 barriers under 2.8 eV moved by a mean of 7% (37% at worst). Higher ones are usually too high: 11 moved by a mean of 12% (39% at worst), mostly downwards. The RPA, at r²SCAN's structures, differed from 113 full shells' barriers by a mean of 4%, and VASP's r²SCAN from 14 barriers by 1%. In cells four times as large, 9 barriers at charge +1 moved by a mean of 1.4%, and 3 other saddles weren't found again. Real films have rarer and deeper traps, and other defects, than a few small cells do.", "film_alone": {"atoms_in_a_cell": {"O": 72, "Ti": 36}, "density_g_per_cm3": 3.83, "r²SCAN_permittivity_at_Γ_as_a_median_of_three_cells": {"static": 33.0, "optical": 5.44}, "gap_at_Γ_eV": {"r²SCAN": 3.01, "r²SCAN+rVV10": 3.01, "PBEsol": 2.63, "HSE06": 4.2, "DD-PBE0": 4.3}}, "definitions": "A cell's barrier is the highest top on the lowest chain of hops found that takes the guest from its lowest site to a site at least 10 Å away, and counts from the lowest site. The search, in r²SCAN, pulled the guest from the low sites in many directions, ran elastic bands between some of them, converged the saddles that mattered, and relaxed to both sides of each. The other methods were run only at the first site and r²SCAN's one or two highest tops, so they can miss their own highest. It's that atom's own barrier, with no field and no other defect. The charge is the whole cell's, and the barrier has no correction for its images. The film's strain energy is that of its atoms as they stand, with the guest taken away, over the untouched film. Its lasting change compares the last site with the first, each emptied and relaxed. Two of the film's atoms count as bonded up to 0.33 Å over their covalent radii's sum, unless both are Si, Ge, B or P and they share two or more N, O or C neighbours. A bond is listed as broken or made only if their distance also changes by over 0.5 Å, and a metal's contacts with metals, Si or Ge aren't listed.", "this_charge's_mean_energy_over_the_stablest_at_mid-gap_eV": {"r²SCAN": 0.0, "HSE06": 0.0}, "mean_barrier_eV": {"r²SCAN": 2.22, "r²SCAN+rVV10": 2.24, "PBEsol": 1.79, "HSE06": 2.23, "DD-PBE0": 2.15}, "methods_spread_percent_of_r²SCAN's": 20, "methods_agree_on_the_cells'_order": true, "rates": {"about": "log₁₀ of the rate a second of such a move, from each method's mean barrier, with an assumed prefactor of 10¹³ a second, no field, and the film and the charge unchanged. An error of 0.2 eV is 1.5 powers of ten at 400 °C.", "100 °C": {"r²SCAN": -17.0, "r²SCAN+rVV10": -17.3, "PBEsol": -11.2, "HSE06": -17.1, "DD-PBE0": -16.0, "r²SCAN's_slowest_and_fastest_cells": [-20.4, -12.4]}, "400 °C": {"r²SCAN": -3.6, "r²SCAN+rVV10": -3.8, "PBEsol": -0.4, "HSE06": -3.7, "DD-PBE0": -3.1, "r²SCAN's_slowest_and_fastest_cells": [-5.5, -1.1]}}, "by_cell": {"cell 1": {"search": "130 pulls and 7 bands met 95 sites and 13 converged saddles, in 5,532 force calls, of which the last 3,966 gained little or nothing.", "barrier_eV": {"r²SCAN": 2.48, "r²SCAN+rVV10": 2.5, "PBEsol": 2.15, "HSE06": 2.49, "DD-PBE0": 2.41}, "r²SCAN": {"lowest_site": {"film's_bonds_changed": {"broken": {"Ti–O": 3}, "made": {"Ti–O": 3}}, "neighbours_Å": "O 1.97, O 1.98, O 2.00, O 2.02, O 2.04", "guest's_Bader_charge_e": 1.31, "cell's_moment_μB": 2.0, "guest's_Hirshfeld_moment_μB": 1.61, "highest_filled_level": {"over_the_film's_valence_edge_eV": 0.52, "share_on_the_guest": 0.39}, "film's_strain_energy_eV": 1.99, "atoms_within_3.6_Å_of_the_guest_xyz": "O 1.43 0.94 -0.97; O 0.00 1.59 1.18; O -1.67 -0.50 0.98; O -0.45 -1.61 -1.13; O 1.63 -1.13 0.50; O -1.12 1.72 -1.59; Ti -1.84 -2.20 0.15; Ti 0.74 -1.47 -2.49; Ti -1.20 2.73 0.24; Ti 1.12 -2.02 1.94; Ti 0.75 2.13 -2.12; Ti 3.11 0.06 -0.37; O 1.03 -0.45 2.96; O 0.31 0.23 -3.16; O -0.54 -2.75 1.53; Ti 1.36 1.56 2.44; O 2.91 0.79 1.55; O -2.87 1.77 0.51; O 2.46 -1.32 -2.00; Ti -2.93 0.39 1.98; O 0.33 3.46 -0.78"}, "highest_top": {"distance_from_the_lowest_site_Å": 6.6, "film's_bonds_changed_since_then": {"broken": {"Ti–O": 6}, "made": {"Ti–O": 3}}, "neighbours_Å": "O 1.87, O 1.92, O 1.95, O 2.14, O 2.20, O 2.45", "guest's_Bader_charge_e": 1.26, "cell's_moment_μB": 2.0, "guest's_Hirshfeld_moment_μB": 1.59, "highest_filled_level": {"over_the_film's_valence_edge_eV": 0.56, "share_on_the_guest": 0.37}, "lowest_empty_level": {"over_the_film's_valence_edge_eV": 2.36, "share_on_the_guest": 0.71}, "film's_strain_energy_eV": 3.61, "atoms_within_3.6_Å_of_the_guest_xyz": "O 0.10 1.87 -0.10; O 0.22 -1.91 0.07; O -1.09 -0.01 1.62; O -0.09 -0.06 -2.14; O 1.60 0.21 1.49; O -2.36 -0.14 -0.65; Ti -1.60 -1.87 -0.31; Ti 1.93 1.88 0.45; Ti 0.20 1.79 -2.10; Ti 0.25 -0.46 2.84; O 2.11 1.60 -1.42; O -1.67 2.19 -2.00; O 1.48 -2.24 -2.32; O -1.79 -2.23 -2.12"}, "hops": [{"top_eV": 1.25, "neighbours_at_the_top_Å": "O 1.92, O 1.93, O 2.04, O 2.10, O 2.43", "next_site_eV": 0.91, "neighbours_there_Å": "O 1.98, O 2.00, O 2.02, O 2.12, O 2.22, O 2.31", "guest_moves_Å": 2.3, "film's_largest_move_Å": 0.5, "lesser_sites_passed": 2}, {"top_eV": 1.75, "neighbours_at_the_top_Å": "O 1.90, O 1.96, O 1.97", "next_site_eV": 0.89, "neighbours_there_Å": "O 1.92, O 2.01, O 2.04, O 2.12, O 2.13", "guest_moves_Å": 2.8, "film's_largest_move_Å": 0.4, "lesser_sites_passed": 2}, {"top_eV": 2.48, "neighbours_at_the_top_Å": "O 1.87, O 1.92, O 1.95, O 2.14, O 2.20, O 2.45", "next_site_eV": 0.8, "neighbours_there_Å": "O 1.92, O 1.98, O 1.99, O 2.10, O 2.13", "guest_moves_Å": 3.2, "film's_largest_move_Å": 2.6, "lesser_sites_passed": 2}, {"top_eV": 2.07, "neighbours_at_the_top_Å": "O 1.78, O 1.87, O 1.94, O 2.40", "next_site_eV": 1.68, "neighbours_there_Å": "O 1.88, O 1.91, O 1.95, O 2.02, O 2.17", "guest_moves_Å": 2.3, "film's_largest_move_Å": 0.5, "lesser_sites_passed": 1}, {"top_eV": 1.99, "neighbours_at_the_top_Å": "O 1.91, O 1.92, O 1.94, O 2.00, O 2.41, O 2.50", "next_site_eV": 1.38, "neighbours_there_Å": "O 1.91, O 1.96, O 1.98, O 2.00, O 2.05", "guest_moves_Å": 1.3, "film's_largest_move_Å": 0.6}], "film's_bonds_changed_at_the_end": {"broken": {"Ti–O": 4}, "made": {"Ti–O": 2}}, "lasting_change_in_the_film_eV": 0.82}}, "cell 2": {"search": "189 pulls and 12 bands met 77 sites and 13 converged saddles, in 5,201 force calls, of which the last 3,988 gained little or nothing.", "barrier_eV": {"r²SCAN": 2.29, "r²SCAN+rVV10": 2.32, "PBEsol": 1.67, "HSE06": 2.28, "DD-PBE0": 2.21}, "r²SCAN": {"lowest_site": {"film's_bonds_changed": "none", "neighbours_Å": "O 1.96, O 2.03, O 2.05, O 2.16, O 2.27, O 2.41", "guest's_Bader_charge_e": 1.36, "cell's_moment_μB": 2.0, "guest's_Hirshfeld_moment_μB": 1.68, "highest_filled_level": {"over_the_film's_valence_edge_eV": 0.23, "share_on_the_guest": 0.35}, "film's_strain_energy_eV": 1.73, "atoms_within_3.6_Å_of_the_guest_xyz": "O -0.47 -0.64 -1.79; O 0.38 0.78 1.83; O 1.05 -1.75 0.16; O -0.23 2.11 -0.40; O -1.69 -0.80 1.29; O 1.84 0.43 -1.50; O 2.82 0.14 0.72; Ti -0.19 2.71 1.31; Ti 2.76 -1.18 -0.64; Ti 1.00 -0.50 -2.94; Ti -1.61 0.27 2.76; O -1.39 -2.84 -0.68; Ti 2.18 0.49 2.46; O -1.93 1.99 1.87; Ti -0.56 2.47 -2.26; Ti 0.32 -3.40 0.21; O -2.05 1.38 -2.41; Ti -1.49 -2.14 -2.38"}, "highest_top": {"distance_from_the_lowest_site_Å": 2.9, "film's_bonds_changed_since_then": "none", "neighbours_Å": "O 1.79, O 1.83, O 1.86", "guest's_Bader_charge_e": 1.19, "cell's_moment_μB": 2.0, "guest's_Hirshfeld_moment_μB": 1.54, "highest_filled_level": {"over_the_film's_valence_edge_eV": 0.14, "share_on_the_guest": 0.35}, "lowest_empty_level": {"over_the_film's_valence_edge_eV": 1.94, "share_on_the_guest": 0.71}, "film's_strain_energy_eV": 2.15, "atoms_within_3.6_Å_of_the_guest_xyz": "O 0.17 1.69 -0.56; O -0.74 -1.60 -0.49; O 1.76 -0.58 -0.11; O -2.36 0.44 -0.71; Ti 0.94 -2.31 -0.60; Ti -1.55 2.08 -0.01; Ti -2.57 -1.23 0.29; O -1.97 1.37 1.69; O 0.95 -2.75 1.17; O -1.90 -1.85 1.91; Ti 1.89 2.74 -0.43; O 0.45 -0.71 3.26; O 2.08 2.44 1.38; Ti 3.29 -0.39 -1.13"}, "hops": [{"top_eV": 0.86, "top_is": "the highest point of a pull or a band, as no saddle converged", "neighbours_at_the_top_Å": "O 1.93, O 1.96, O 2.13, O 2.20", "next_site_eV": 0.62, "neighbours_there_Å": "O 1.96, O 2.06, O 2.08, O 2.13, O 2.17", "guest_moves_Å": 1.8, "film's_largest_move_Å": 0.6, "lesser_sites_passed": 1}, {"top_eV": 2.29, "neighbours_at_the_top_Å": "O 1.79, O 1.83, O 1.86", "next_site_eV": 0.84, "neighbours_there_Å": "O 1.86, O 1.94, O 1.94, O 2.00", "guest_moves_Å": 3.3, "film's_largest_move_Å": 0.7}, {"top_eV": 2.06, "neighbours_at_the_top_Å": "O 1.77, O 1.82, O 1.99", "next_site_eV": 0.34, "neighbours_there_Å": "O 1.98, O 2.00, O 2.00, O 2.01, O 2.17", "guest_moves_Å": 3.1, "film's_largest_move_Å": 0.4}, {"top_eV": 1.79, "neighbours_at_the_top_Å": "O 1.87, O 1.97, O 1.98, O 2.03", "next_site_eV": 1.32, "neighbours_there_Å": "O 1.91, O 1.91, O 1.99, O 2.06, O 2.25", "guest_moves_Å": 3.5, "film's_largest_move_Å": 0.5, "lesser_sites_passed": 1}, {"top_eV": 1.52, "neighbours_at_the_top_Å": "O 1.91, O 1.92, O 2.03, O 2.35, O 2.48", "next_site_eV": 1.31, "neighbours_there_Å": "O 1.95, O 1.99, O 2.01, O 2.08", "guest_moves_Å": 1.1, "film's_largest_move_Å": 0.3}, {"top_eV": 1.83, "neighbours_at_the_top_Å": "O 1.93, O 2.02, O 2.03, O 2.24", "next_site_eV": 0.72, "neighbours_there_Å": "O 1.94, O 2.00, O 2.00, O 2.02, O 2.18", "guest_moves_Å": 2.8, "film's_largest_move_Å": 0.5}], "film's_bonds_changed_at_the_end": "none", "lasting_change_in_the_film_eV": 0.0}}, "cell 3": {"search": "328 pulls and 39 bands met 114 sites and 20 converged saddles, in 9,565 force calls, of which the last 4,185 gained little or nothing.", "barrier_eV": {"r²SCAN": 1.88, "r²SCAN+rVV10": 1.89, "PBEsol": 1.54, "HSE06": 1.91, "DD-PBE0": 1.82}, "r²SCAN": {"lowest_site": {"film's_bonds_changed": "none", "neighbours_Å": "O 1.97, O 1.99, O 2.00, O 2.05, O 2.11", "guest's_Bader_charge_e": 1.32, "cell's_moment_μB": 2.0, "guest's_Hirshfeld_moment_μB": 1.63, "highest_filled_level": {"over_the_film's_valence_edge_eV": 0.41, "share_on_the_guest": 0.67}, "film's_strain_energy_eV": 1.47, "atoms_within_3.6_Å_of_the_guest_xyz": "O 1.70 -0.91 0.41; O 1.12 1.37 -0.91; O -0.04 -1.02 -1.72; O -2.04 -0.04 -0.22; O -0.58 1.76 1.03; O -1.09 -2.37 0.27; O -1.21 -0.37 2.30; Ti 2.72 0.51 -0.10; Ti -1.83 -0.25 -2.16; Ti -2.03 2.15 -0.04; Ti -2.35 -1.33 1.25; O -1.74 1.73 -1.92; Ti -0.04 -2.98 -1.23; O 1.77 -0.05 2.80; O 2.58 1.93 1.19; Ti 0.92 3.12 -1.19; Ti -1.13 1.65 2.83; Ti 2.09 -1.67 2.23; O 0.38 -2.26 2.70"}, "highest_top": {"distance_from_the_lowest_site_Å": 2.2, "film's_bonds_changed_since_then": {"broken": {"Ti–O": 1}}, "neighbours_Å": "O 1.81, O 1.90, O 1.96, O 1.99, O 2.49", "guest's_Bader_charge_e": 1.14, "cell's_moment_μB": 0.0, "guest's_Hirshfeld_moment_μB": 0.01, "highest_filled_level": {"over_the_film's_valence_edge_eV": 0.46, "share_on_the_guest": 0.63}, "lowest_empty_level": {"over_the_film's_valence_edge_eV": 2.32, "share_on_the_guest": 0.56}, "film's_strain_energy_eV": 2.31, "atoms_within_3.6_Å_of_the_guest_xyz": "O -1.79 0.18 -0.23; O 1.90 0.08 0.10; O 0.30 -0.31 -1.92; O -0.41 0.45 1.90; O 0.94 -1.71 1.55; Ti 1.44 0.08 2.06; O 0.94 2.22 -1.14; Ti 1.90 -1.36 -1.35; Ti -2.22 -0.07 1.65; Ti 0.04 1.37 -2.46; O 0.96 -2.76 -0.82; O -2.13 -2.02 1.13; Ti 2.47 1.99 -0.07; O -1.69 2.02 -1.98; O 1.96 1.92 1.85; Ti -3.14 0.45 -1.37"}, "hops": [{"top_eV": 1.88, "neighbours_at_the_top_Å": "O 1.81, O 1.90, O 1.96, O 1.99, O 2.49", "next_site_eV": 1.21, "neighbours_there_Å": "O 1.87, O 1.98, O 1.99, O 2.02", "guest_moves_Å": 5.1, "film's_largest_move_Å": 0.4, "lesser_sites_passed": 5}, {"top_eV": 1.64, "neighbours_at_the_top_Å": "O 1.78, O 1.91, O 1.93, O 2.23", "next_site_eV": 0.25, "neighbours_there_Å": "O 1.94, O 1.95, O 1.99, O 2.01, O 2.03", "guest_moves_Å": 3.6, "film's_largest_move_Å": 0.3, "lesser_sites_passed": 3}, {"top_eV": 1.28, "neighbours_at_the_top_Å": "O 1.86, O 1.93, O 1.98, O 2.31", "next_site_eV": 0.74, "neighbours_there_Å": "O 1.97, O 2.04, O 2.05, O 2.12, O 2.13, O 2.21, Ti 2.45", "guest_moves_Å": 2.4, "film's_largest_move_Å": 0.8, "lesser_sites_passed": 1}, {"top_eV": 1.75, "neighbours_at_the_top_Å": "O 1.82, O 1.86, O 1.92", "next_site_eV": 0.8, "neighbours_there_Å": "O 1.94, O 1.97, O 1.97, O 1.99, O 2.07", "guest_moves_Å": 2.1, "film's_largest_move_Å": 1.0}, {"top_eV": 1.22, "top_is": "the highest point of a pull or a band, as no saddle converged", "neighbours_at_the_top_Å": "O 1.92, O 2.00, O 2.06, O 2.15, O 2.16, O 2.16", "next_site_eV": 0.78, "neighbours_there_Å": "O 1.96, O 1.98, O 1.99, O 2.03, O 2.11, O 2.27", "guest_moves_Å": 1.2, "film's_largest_move_Å": 0.8}, {"top_eV": 1.78, "neighbours_at_the_top_Å": "O 1.80, O 1.88, O 2.04, O 2.19, O 2.37", "next_site_eV": 1.42, "neighbours_there_Å": "O 1.86, O 1.98, O 1.99, O 2.03, O 2.06", "guest_moves_Å": 2.8, "film's_largest_move_Å": 0.7, "lesser_sites_passed": 3}], "film's_bonds_changed_at_the_end": {"broken": {"Ti–O": 3}, "made": {"Ti–O": 4}}, "lasting_change_in_the_film_eV": 0.0}}}, "doubts": ["Some of these results are doubtful; see the notes after them."], "notes_on_the_results": {"doubts": ["In cell 1 the guest leaves the film damaged, so a lower way probably exists, which may be a collective one.", "At the highest top in cell 3, the state in r²SCAN, r²SCAN+rVV10, PBEsol and DD-PBE0 has a moment of about 0 μB, but the structure was found with 2."]}, "run_times": ["further relaxations at one charge, in r²SCAN at the searches' cutoff, in our DFT code, 3 runs (109 atoms): 120 to 137 s each on one H100.", "a stretch of the search for hops, in r²SCAN at the searches' cutoff, in our DFT code, 3 runs (109 atoms): 1,538 to 3,136 s each on one H100.", "bands that could complete a lower chain, in r²SCAN at the searches' cutoff, in our DFT code, 3 runs (109 atoms): 45 to 131 s each on one H100.", "single points in r²SCAN, with the search for lower states, in our DFT code, 10 runs (108 to 109 atoms): 172 to 923 s each on 8 vCPUs (AMD EPYC 9755).", "single points in r²SCAN, then r²SCAN+rVV10, then PBEsol, with the search for lower states, in our DFT code, 7 runs (109 atoms): 227 to 415 s each on 8 vCPUs (AMD EPYC 9755).", "single points in HSE06, then DD-PBE0, with the search for lower states, in our DFT code, 7 runs (109 atoms): 29 to 50 s each on one H100.", "relaxations of the film with the guest taken out, in r²SCAN at the searches' cutoff, in our DFT code, 3 runs (108 atoms): 214 to 373 s each on 4 vCPUs (AMD EPYC 9755)."]}